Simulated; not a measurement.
{"formula": "PdSnI4", "space_group": "C2/c", "property": "Bader charges", "method": {"name": "r²SCAN+rVV10, with Bader's analysis of the density", "program": "our DFT code", "known_error": "In our tests on over 100 crystals, our DFT code's and VASP's mean charges of an element differed by 0.01 e in the median, and by about 0.3 e at most, in perchlorates, where our DFT code's match a calculation with all the electrons."}, "notes": ["A Bader charge is not an oxidation state: in a salt it's usually smaller, and in an alloy it also counts how the atoms share the space.", "Our own script averages the atoms' charges, and gives any maximum of the density on a bond between two like atoms of a non-metal or metalloid to those atoms.", "The values leave out spin–orbit coupling."], "caution": "The crystal's structure or ground state is in some doubt; see the notes after the results.", "values": {"mean_charges_e": {"Pd": 0.16, "Sn": 0.97, "I": -0.28}, "mean_basin_volumes_Å3": {"Pd": 21.9, "Sn": 25.4, "I": 42.0}}, "structure": {"cell": {"a": 10.57, "b": 8.279, "c": 9.857, "beta": 89.82}, "sites": [["Pd", "4c", 0.25, 0.25, 0], ["Sn", "4e", 0, 0.0218, 0.25], ["I", "8f", 0.0047, 0.25, 0.9588], ["I", "8f", 0.2146, 0.4223, 0.2219]], "relaxed_in": "r²SCAN+rVV10", "starting_structure": "a calculated one from the Alexandria database"}, "ground_state": {"method": "r²SCAN+rVV10", "program": "our DFT code", "energy_above_hull_meV_per_atom": 28, "magnetic_order": "none"}, "notes_on_the_results": {"notes": ["The remaining notes are on the crystal's structure and ground state.", "In our tests on compounds of Rh, Ir, Pd, Pt or Au with oxygen or a halogen, so narrow a gap in r²SCAN+rVV10 was typically 45 to 65% narrower than HSE06's, which may itself be too wide."]}, "run_times": {"this_property": ["Our DFT code, r²SCAN+rVV10 single point with Bader charges (12 atoms, 96 k-points): 24 s on 16 vCPUs (Intel Xeon)."]}}